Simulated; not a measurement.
{"formula": "Sr3ZnPtO6", "space_group": "R-3c", "property": "electric field gradients and quadrupole couplings", "method": {"name": "r²SCAN", "program": "dft", "known_error": "In our tests on 74 crystals, 83 quadrupole couplings of various elements lay typically 10% from the measured ones, and within 25% four times in five, though small ones can be far off."}, "notes": ["The gradients are for atoms at rest. Vzz is the tensor's principal value of largest size. A coupling is the size of eQVzz/h, for the isotope's tabulated quadrupole moment Q (Stone, IAEA, INDC(NDS)-0833, 2021).", "Spin–orbit coupling is left out, which can move the gradients at and beside Pt. In our tests it moved some heavy elements' by next to nothing, and Bi's in Bi₂Se₃ by over half.", "The remaining notes are on the crystal's structure and ground state.", "In our tests on compounds of Rh, Ir, Pd, Pt or Au with oxygen or a halogen, the gap in r²SCAN was typically 30 to 50% narrower than HSE06's, which may itself be too wide."], "structure": {"cell": {"a": 9.602, "c": 11.245}, "sites": [["Sr", "18e", 0.3644, 0, 0.25], ["Zn", "6a", 0, 0, 0.25], ["Pt", "6b", 0, 0, 0], ["O", "36f", 0.0202, 0.1727, 0.3861]], "relaxed_in": "r²SCAN", "starting_structure": "a measured one from the Crystallography Open Database"}, "values": {"sites": {"Sr": {"Vzz_1e21_V_per_m2": 3.75, "asymmetry": 0.15, "isotope": "87Sr", "quadrupole_coupling_size_MHz": 27.7, "highest_NQR_line_MHz": 4.6}, "Zn": {"Vzz_1e21_V_per_m2": -3.72, "asymmetry": 0.0, "Vzz_axis": "along c", "isotope": "67Zn", "quadrupole_coupling_size_MHz": 11.0, "highest_NQR_line_MHz": 3.29}, "Pt": {"Vzz_1e21_V_per_m2": null}, "O": {"Vzz_1e21_V_per_m2": 10.3, "asymmetry": 0.45, "isotope": "17O", "quadrupole_coupling_size_MHz": 6.34, "highest_NQR_line_MHz": 1.83}}}, "ground_state": {"method": "r²SCAN", "program": "dft", "energy_above_hull_meV_per_atom": 0, "magnetic_order": "none"}, "notes_on_the_results": {"notes": ["In 10²¹ V/m², Vzz comes out as +1.3 (asymmetry 0.00) at Pt. That isn't given as a value, since it's what is left of large parts that cancel, on which our codes have disagreed."]}, "run_times": {"this_property": ["r²SCAN single point with electric field gradients (22 atoms, 128 k-points): 15 s on 4 vCPUs (AMD EPYC)."]}}